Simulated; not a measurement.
{"formula": "FeTaMoO6", "space_group": "P4_2nm", "property": "electronic permittivity and Born charges", "method": {"name": "HSE06 perturbation theory, with the ions held, on the structure from r²SCAN+U (U = 2.5 eV on Fe and 2.7 eV on Mo), in its magnetic order", "program": "dft", "known_error": "In our tests of HSE06 on 15 magnetic insulators, beside four in which it gave no value or didn't finish, the electronic permittivity was typically 6% from the measured one, and no crystal's mean error was much over 10%, except in two compounds of Eu, whose values were 20 and 51% too high, but no tested crystal had a moment on a 4d or 5d metal."}, "notes": ["The indices and the reflectance, at normal incidence, hold well below the gap and above the vibrations, and the polarisability is by Clausius and Mossotti's relation. A single permittivity is a mean over directions, and the single index and the reflectance follow from the mean electronic permittivity. The principal indices are listed lowest first, and the birefringence is their spread.", "Tensors have x along a and y in the plane of a and b, and a Born tensor is that of the atom at its site's listed position, with a row for each direction of the field. An element's sites are numbered in the structure's order.", "The structure's stability wasn't tested in HSE06.", "The values leave out spin–orbit coupling.", "The remaining notes are on the crystal's structure and ground state.", "The gap in r²SCAN+U may be too narrow, but a U on Mo or W can also open a gap in a crystal that is really a metal.", "r²SCAN+U can choose the wrong magnetic order, or give one to a crystal that really has none."], "caution": "Some of these results are doubtful; see the notes after them.", "structure": {"cell": {"a": 4.676, "c": 9.383}, "sites": [["Fe", "2a", 0, 0, 0], ["Ta", "2a", 0, 0, 0.3367], ["Mo", "2a", 0, 0, 0.6649], ["O", "4c", 0.1923, 0.1923, 0.4973], ["O", "4c", 0.2058, 0.2058, 0.8214], ["O", "4c", 0.2139, 0.2139, 0.1789]], "relaxed_in": "r²SCAN+U (U = 2.5 eV on Fe and 2.7 eV on Mo)", "starting_structure": "a calculated one from the Alexandria database"}, "values": {"electronic_permittivity": 5.93, "refractive_index": 2.43, "principal_refractive_indices": [2.421, 2.441, 2.441], "birefringence": 0.019, "reflectance_below_the_gap": 0.174, "electronic_polarisability_Å3_per_formula_unit": 15.2, "electronic_permittivity_tensor": [[5.96, 0, 0], [0, 5.96, 0], [0, 0, 5.86]], "born_charges_e": [{"site": "Fe", "mean": 2.58, "tensor": [[2.74, -0.43, 0], [-0.43, 2.74, 0], [0, 0, 2.26]]}, {"site": "Ta", "mean": 7.79, "tensor": [[7.67, -0.79, 0], [-0.79, 7.67, 0], [0, 0, 8.04]]}, {"site": "Mo", "mean": 7.42, "tensor": [[7.52, -1.62, 0], [-1.62, 7.52, 0], [0, 0, 7.22]]}, {"site": "O1", "mean": -2.73, "tensor": [[-2.13, -0.84, 0.05], [-0.84, -2.13, 0.05], [0.08, 0.08, -3.93]]}, {"site": "O2", "mean": -3.02, "tensor": [[-3.3, -1.88, -0.79], [-1.88, -3.3, -0.79], [-0.86, -0.86, -2.46]]}, {"site": "O3", "mean": -3.14, "tensor": [[-3.54, -2.24, 0.88], [-2.24, -3.54, 0.88], [0.58, 0.58, -2.36]]}]}, "ground_state": {"method": "r²SCAN+U", "program": "dft", "energy_above_hull_meV_per_atom": 51, "magnetic_order": "antiferromagnetic"}, "notes_on_the_results": {"notes": ["Where the gap without exact exchange is narrow or closed, as it is here, HSE06's electronic permittivity can be far off."]}, "run_times": {"this_property": ["HSE06 single point (36 atoms, 32 k-points, spin-polarised): 9.0 min on 16 vCPUs (Intel Xeon).", "HSE06 DFPT permittivity and Born charges with their ground state (36 atoms, 32 k-points, further k-points of its own for the field's response, spin-polarised): 22 min on 32 vCPUs (Intel Xeon).", "Together these used 14 vCPU-hours."]}}